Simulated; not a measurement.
{"compound": "Ru(C8H10O)(acac)2", "formula": "C18H24O5Ru", "g_per_mol": 421.5, "ligands_with_charges_guessed_from_their_bond_lengths": {"C8H10O": "C1=CC2CC=CC(C1)O2, bound by 4 C", "acac": "CC(=O)C=C(C)[O-], bound by 2 O"}, "crystal": "The start is a measured structure (at 200 K, Hiroi et al., 2013, doi:10.1021/ol400963d; COD 1512073). As it's used here, it's in P-1 and is made of molecules, with 2 C18H24O5Ru in a primitive cell.", "method": "Plane-wave PAW DFT in VASP 6.6.1, at 520 eV, without spin–orbit coupling. rev-vdW-DF2 relaxed the crystal, with its cell and in its starting symmetry unless a mode at Γ proved clearly unstable, and the free molecule. r²SCAN-D4, r²SCAN+rVV10 and, in all but the dearest crystals, PBE0-D4 are single points on those structures. The compound is taken to stay this crystal and to evaporate whole: melting, other crystal forms, the loss of a ligand and decomposition weren't calculated, so a value doesn't show that it can be sublimed. Each molecule is in a cube that keeps it over 9 Å from its images, with a dipole correction. The crystal's k-mesh is 2×2×2 for its energies, in a primitive cell of 7.9×9.8×11.6 Å. PBE0's exact exchange is cut off at 7 Å in both phases. No larger or smaller molecule was tried in the vapour. Its vibrations weren't calculated, so it has no vapour pressure, and the crystal's stability is untested.", "known_errors": ["In a check against measurements, rev-vdW-DF2 met our marks for enthalpies and temperatures, but missed our mark for changes between like compounds. They're mostly halides, carbonyls, cyclopentadienyls and β-diketonates, with no amide or alkoxide. Some vibrations, single points and gases' shapes were redone after its first scores.", "On 69 measured crystals the enthalpy's mean error was 13% in rev-vdW-DF2, 13% in r²SCAN-D4, 19% in r²SCAN+rVV10 and 11% in PBE0-D4, with biases of +8%, +3%, +17% and +3%. Part of that is the measurements', as two of one compound differ by 13% on average, in the 39 that have several. In rev-vdW-DF2 the change between 92 like pairs was off by 14 kJ/mol (81% of its mean size), with the right sign in 40 of the 53 changes of 10 kJ/mol or more.", "On 29, the kelvins at which a measured pressure is reached were off by 8%, 12%, 8% and 12%, in that order of methods, and the pressures by a mean 1.0, 1.6, 1.0 and 1.7 powers of ten. For the 16 metal-organics, hypothetical packings included, log10 of the calculated pressure over the measured one averaged +1.2, +1.9, +0.1 and +2.4, and 9 M(acac)3's entropies of sublimation were 12 to 20% too high, which r²SCAN+rVV10's high enthalpies offset.", "Hypothetical packings were off by 24% in 25 enthalpies and 15% in 6 temperatures, in rev-vdW-DF2. The worst temperature, ZrBr4's, was off by -44%.", "A second DFT program, our DFT code, repeated 44 early crystals' static energies on the same structures. It differed by a mean 1.5% in r²SCAN+rVV10, but was always lower in rev-vdW-DF2: by 4 to 7% for compounds with carbon, and by up to 18% for halides.", "In small crystals, 680 eV (six tested) or finer grids (five) moved the static energies by 0.6% at most. Another 3 Å on the least vacuum and the mesh's least repeat (eleven) moved them by up to 0.3%, or 2% in SbI3. A larger cell for the vibrations moved six crystals' entropies by up to 1.6%, and their lowest optical modes by up to 7%, but in 39 whose first cell had forces of over 0.04 eV/Å it moved the entropy by up to 6%, and in 17 of those a low mode by 10 to 58%. ", "For a random 30 early molecules of over 35 atoms, a longer search of the gas's shapes, from another seed, gained at most 0.6 kJ/mol (0.3% of the static energy). "], "spin": {"net_unpaired_electrons": "0", "about": "No other spin of the crystal's own molecule was calculated."}, "sublimation": [{"change": "Ru(C8H10O)(acac)2, crystal → Ru(C8H10O)(acac)2, gas", "static_energy_kJ_per_mol": {"rev-vdW-DF2": 144.9, "r²SCAN-D4": 131.1, "r²SCAN+rVV10": 152.4, "PBE0-D4": 124.2, "range": "28.2 kJ/mol, 20% of their mean size"}, "enthalpy_at_298_K_kJ_per_mol_guessed_as_2RT_less": {"rev-vdW-DF2": 140.0, "r²SCAN-D4": 126.2, "r²SCAN+rVV10": 147.4, "PBE0-D4": 119.2, "range": "28.2 kJ/mol, 21% of their mean size"}}], "parts_of_the_first_static_energy_kJ_per_mol": {"parting_the_rigid_molecules_in_rev-vdW-DF2": 151.3, "their_relaxing_in_the_gas_in_rev-vdW-DF2": -6.4, "the_D4_term_of_r²SCAN-D4": 85.7, "the_D4_term_of_PBE0-D4": 139.6}, "in_rev-vdW-DF2": {"mean_bonds_Å": {"measured": {"Ru–O": 2.074, "Ru–C": 2.191}, "relaxed_crystal": {"Ru–O": 2.08, "Ru–C": 2.189}, "gas": {"Ru–O": 2.075, "Ru–C": 2.19}}, "crystal": {"density_g_per_cm3": 1.694, "short_contacts_between_molecules_Å": {"C···H": 2.68, "H···H": 2.16, "O···H": 2.5}, "space_group": "P-1", "hall_symbol": "-P 1", "cell_Å_and_degrees": [7.859, 9.754, 11.605, 85.251, 77.807, 71.912], "fractional_sites": "Ru 0.7343 0.3122 0.2741; O 0.6540 0.6764 0.1435; O 0.5257 0.2595 0.2197; O 0.9095 0.1100 0.2245; O 0.6330 0.2126 0.4266; O 0.9542 0.3111 0.3487; C 0.7043 0.0248 0.1446; C 0.8775 0.1831 0.5284; C 0.5442 0.1407 0.1704; C 0.8737 0.0146 0.1718; C 0.7115 0.1662 0.5147; C 0.9844 0.2536 0.4495; C 0.3735 0.1333 0.1349; C 0.0303 0.8794 0.1397; C 0.6155 0.0889 0.6120; C 0.1515 0.2724 0.4825; C 0.9432 0.5235 0.1771; C 0.4238 0.5589 0.2071; C 0.5872 0.5654 0.1111; C 0.7574 0.6208 0.2357; C 0.9046 0.3985 0.1308; C 0.5007 0.5071 0.3170; C 0.7340 0.4186 0.1013; C 0.6605 0.5355 0.3292; H 0.6951 0.9321 0.1023; H 0.9285 0.1340 0.6073; H 0.2520 0.1819 0.2022; H 0.3810 0.0216 0.1198; H 0.3569 0.1959 0.0519; H 0.1599 0.9054 0.1153; H 0.0116 0.8238 0.0669; H 0.0386 0.8043 0.2164; H 0.7151 0.9946 0.6434; H 0.5113 0.0546 0.5825; H 0.5491 0.1606 0.6880; H 0.2621 0.2654 0.4051; H 0.2015 0.1926 0.5498; H 0.1143 0.3811 0.5194; H 0.0081 0.5826 0.1049; H 0.0350 0.4853 0.2406; H 0.3232 0.6672 0.2192; H 0.3558 0.4845 0.1845; H 0.5495 0.6003 0.0246; H 0.7670 0.7166 0.2750; H 0.0212 0.3082 0.0934; H 0.4093 0.4825 0.3955; H 0.7192 0.3432 0.0419; H 0.6924 0.5316 0.4169"}, "gas": {"Ru(C8H10O)(acac)2": {"search": "The learned potential OrbMol-v2 relaxed 16 shaken starts, with any groups turned, and no other isomer tried. DFT relaxed the shape that it has in the crystal's start, and the potential's lowest. They ended within 0.3 kJ/mol.", "ligand_atoms_at_bonding_distance": "Ru has 4 C and 4 O", "dipole_D": 3.5, "structure_Å": "Ru -0.027 -0.001 -0.144; O -0.711 -0.020 -3.739; O -1.618 -1.197 0.469; O 1.204 -1.038 1.151; O -0.700 1.052 1.502; O 1.675 1.198 -0.170; C -0.438 -2.458 2.146; C 1.190 2.480 1.810; C -1.570 -2.054 1.425; C 0.864 -1.954 1.978; C -0.081 1.977 2.136; C 1.979 2.066 0.728; C -2.913 -2.660 1.757; C 1.992 -2.493 2.822; C -0.822 2.526 3.330; C 3.349 2.673 0.537; C 1.457 0.226 -2.772; C -2.372 -0.252 -2.042; C -1.243 -0.961 -2.784; C 0.132 0.929 -3.056; C 1.122 -0.877 -1.797; C -1.705 0.860 -1.269; C -0.171 -1.425 -1.796; C -0.503 1.406 -1.748; H -0.583 -3.222 2.910; H 1.604 3.251 2.459; H -3.594 -1.863 2.094; H -2.841 -3.427 2.538; H -3.354 -3.102 0.850; H 2.768 -2.920 2.168; H 1.653 -3.260 3.529; H 2.458 -1.664 3.378; H -0.249 3.300 3.855; H -1.050 1.705 4.027; H -1.785 2.948 3.002; H 4.108 1.878 0.609; H 3.568 3.448 1.281; H 3.426 3.104 -0.473; H 1.869 -0.179 -3.714; H 2.195 0.915 -2.337; H -3.102 0.144 -2.770; H -2.898 -0.935 -1.358; H -1.605 -1.815 -3.381; H 0.248 1.776 -3.753; H 1.947 -1.441 -1.351; H -2.310 1.430 -0.557; H -0.344 -2.408 -1.345; H -0.178 2.393 -1.403"}}}, "run_times": ["r²SCAN single point on a molecule, to choose its spin, in VASP (48 atoms): 62 s on 16 vCPUs (AMD EPYC).", "rev-vdW-DF2 relaxation of a crystal and its cell in VASP (96 atoms): 9,135 s on 16 vCPUs (AMD EPYC).", "single points on a crystal, up to r²SCAN+rVV10, in VASP (96 atoms): 799 s on 16 vCPUs (AMD EPYC).", "single points on a crystal, up to PBE0, in VASP (96 atoms): 5,701 s on 16 vCPUs (AMD EPYC).", "rev-vdW-DF2 single point on a molecule in its crystal's shape, in VASP (48 atoms): 180 s on 16 vCPUs (AMD EPYC).", "a search of a molecule's shapes, with the learned potential OrbMol-v2 (48 atoms): 97 s on 8 vCPUs (Intel Xeon).", "rev-vdW-DF2 relaxation of a molecule in VASP, 2 runs (48 atoms): 993 to 1,986 s each on 16 vCPUs (AMD EPYC).", "single points on a molecule, up to r²SCAN+rVV10, in VASP (48 atoms): 561 s on 16 vCPUs (AMD EPYC).", "single points on a molecule, up to PBE0, in VASP (48 atoms): 690 s on 16 vCPUs (AMD EPYC)."]}